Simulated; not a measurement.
{"formula": "Ag2ZnSnS4", "space_group": "I-4", "property": "Bader charges", "method": {"name": "r²SCAN, with Bader's analysis of the density", "program": "our DFT code", "known_error": "In our tests on over 100 crystals, our DFT code's and VASP's mean charges of an element differed by 0.01 e in the median, and by about 0.3 e at most, in perchlorates, where our DFT code's match a calculation with all the electrons."}, "notes": ["A Bader charge is not an oxidation state: in a salt it's usually smaller, and in an alloy it also counts how the atoms share the space.", "Our own script averages the atoms' charges, and gives any maximum of the density on a bond between two like atoms of a non-metal or metalloid to those atoms.", "The values leave out spin–orbit coupling.", "The remaining notes are on the crystal's structure and ground state.", "r²SCAN puts Cu's and Ag's filled d levels too high, so such a compound's gap is typically 0.6 to 1.1 eV too narrow, and can close."], "structure": {"cell": {"a": 5.818, "c": 10.861}, "sites": [["Ag", "2a", 0, 0, 0], ["Ag", "2c", 0, 0.5, 0.25], ["Zn", "2b", 0, 0, 0.5], ["Sn", "2d", 0, 0.5, 0.75], ["S", "8g", 0.2238, 0.2448, 0.6213]], "relaxed_in": "r²SCAN", "starting_structure": "a calculated one from the Alexandria database"}, "values": {"mean_charges_e": {"Ag": 0.44, "Zn": 0.97, "Sn": 1.59, "S": -0.86}, "mean_basin_volumes_Å3": {"Ag": 22.2, "Zn": 13.3, "Sn": 18.6, "S": 26.9}}, "ground_state": {"method": "r²SCAN", "program": "our DFT code", "energy_above_hull_meV_per_atom": 0, "magnetic_order": "none"}, "run_times": {"this_property": ["Our DFT code, r²SCAN single point with Bader charges (8 atoms, 200 k-points): 20 s on 4 vCPUs (AMD EPYC)."]}}